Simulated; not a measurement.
{"material": "an amorphous solid of 34.0% Si, 66.0% Te by atoms", "nominal_atomic_percent": {"Si": 34.0, "Te": 66.0}, "how_its_cells_were_made": "A learned potential (a NEP) cooled 6 melts of about 100 atoms (starting temperature 1200 K) at 0.7 K/ps, under 0.3 GPa, and another, PET-MAD, annealed them. VASP, in r²SCAN+rVV10 without spin, then relaxed each glass's atoms and volume at 0 K. The melts were cooled under a load, which was chosen to bring six trial glasses near their measured densities. So fast a quench leaves more disorder than a real glass has, and the composition may really crystallise or unmix.", "cell": "Number 1 of 6. One cell's values scatter about the glass's.", "atoms_in_the_cell": {"Si": 34, "Te": 66}, "structure": {"method": "A learned potential's quench, last relaxed in r²SCAN+rVV10 by our DFT code.", "cubic_cell_side_angstrom": 15.278, "positions_angstrom": {"Si": [[0.66, 1.33, 10.99], [10.11, 9.12, 2.54], [6.28, 1.04, 7.06], [1.11, 6.25, 1.93], [9.87, 7.34, 11.07], [14.43, 14.19, 7.93], [7.23, 12.75, 7.51], [14.19, 0.12, 9.96], [7.22, 15.0, 12.99], [0.2, 13.09, 4.69], [6.48, 7.85, 3.26], [7.71, 12.37, 0.17], [1.99, 9.15, 13.81], [7.17, 11.73, 10.87], [9.45, 12.18, 1.76], [1.0, 11.47, 6.19], [13.97, 14.84, 13.56], [15.17, 8.76, 14.76], [13.39, 2.41, 0.27], [13.94, 6.84, 10.2], [7.43, 9.9, 12.39], [2.82, 9.1, 5.04], [3.21, 9.39, 2.75], [1.83, 11.01, 1.74], [11.6, 2.24, 7.77], [14.67, 8.92, 11.03], [9.3, 2.86, 5.65], [6.3, 0.65, 14.96], [3.16, 7.34, 1.61], [3.4, 2.86, 9.07], [0.5, 3.62, 10.46], [0.14, 4.08, 8.18], [0.67, 0.83, 13.32], [12.77, 14.24, 1.99]], "Te": [[4.03, 7.18, 6.2], [8.45, 7.4, 1.73], [11.44, 6.23, 14.47], [9.14, 13.49, 13.66], [0.39, 3.02, 14.55], [14.81, 6.34, 15.26], [6.48, 13.31, 5.18], [10.24, 14.56, 2.11], [13.48, 9.67, 13.13], [8.48, 1.59, 11.8], [4.99, 5.91, 2.58], [13.87, 13.07, 0.06], [6.53, 10.26, 14.72], [5.99, 13.93, 1.21], [9.85, 5.2, 12.4], [2.26, 3.54, 6.91], [13.67, 1.27, 2.53], [5.68, 11.21, 8.88], [11.95, 1.32, 10.06], [10.8, 0.82, 5.84], [4.4, 14.85, 6.19], [11.13, 10.59, 0.74], [9.36, 11.39, 7.59], [13.09, 12.69, 3.96], [2.83, 0.55, 9.93], [6.51, 3.43, 11.86], [0.26, 5.97, 4.27], [10.63, 6.59, 5.47], [5.6, 13.53, 11.78], [1.9, 9.12, 11.29], [1.18, 3.84, 2.62], [13.93, 4.81, 11.69], [1.8, 13.35, 2.74], [7.84, 7.41, 9.57], [3.62, 7.31, 14.39], [12.06, 1.16, 13.85], [5.82, 3.12, 8.51], [9.86, 9.27, 12.67], [6.6, 4.32, 14.63], [4.15, 1.98, 14.79], [13.76, 13.42, 11.51], [11.76, 4.19, 1.05], [0.6, 12.08, 8.69], [9.04, 10.95, 3.94], [13.73, 2.99, 6.67], [8.05, 2.31, 0.5], [13.66, 10.28, 9.08], [6.71, 7.8, 5.81], [11.67, 7.59, 9.24], [6.16, 7.8, 11.71], [2.82, 4.55, 10.87], [2.61, 11.44, 14.65], [9.39, 4.69, 3.9], [2.65, 14.9, 14.28], [9.55, 12.38, 10.16], [5.57, 10.2, 2.85], [14.9, 9.77, 1.77], [12.08, 7.96, 3.6], [0.07, 6.61, 8.15], [7.79, 14.99, 8.56], [9.64, 3.86, 7.98], [0.63, 15.16, 6.08], [7.03, 2.1, 4.91], [3.48, 11.35, 5.96], [0.33, 9.14, 5.57], [12.23, 13.34, 7.51]]}}, "density": {"method": "The volume that VASP's r²SCAN+rVV10 gave after the learned potential's quench.", "known_error": "It was about 4% under the measured density in 32 chalcogenide glasses and films.", "g_per_cm3": 4.37}, "thermal_conductivity": {"method": "Calculated by the harmonic theory of Allen and Feldman, in r²SCAN+rVV10 without spin, by our plane-wave PAW DFT code. That relaxed the cell's atoms again at its volume, to 0.003 eV/Å, and found its force constants by perturbation theory, at 300 eV and Γ. They were interpolated to 4×4×4 wavevectors, with the long-ranged forces of the Born charges. A mode's diffusivity sums its couplings to the others by the heat flux, and we gave that sum's delta function a Gaussian's standard deviation of 0.34 meV, which is four spacings of the lower half of the modes. The modes have Bose–Einstein statistics, and the structure is frozen at every temperature. Anharmonicity, the long free paths of sound waves, any electrons' heat and a film's interfaces are left out.", "known_error": "It usually reads low, and it failed its check on changes. For about 35 chalcogenide glasses and films at room temperature, it gave a median of about 0.75 of the measured value, and 0.6 to 1.15 for eight in ten. Most bulk selenides read about 0.7, as did Ge₂Sb₂Te₅, the best-measured film, while one laboratory's films and two Te-rich glasses mostly read high. It followed the changes among bulk Ge–Ga–Se glasses, but among like tellurides it did worse than assuming none. Other temperatures are unchecked, and many such glasses soften or crystallise below 600 K.", "at_300_k_w_per_m_k": 0.107, "along_x_y_and_z_at_300_k_w_per_m_k": [0.111, 0.108, 0.102], "by_temperature_w_per_m_k": {"100 K": 0.0963, "150 K": 0.102, "200 K": 0.105, "250 K": 0.106, "300 K": 0.107, "400 K": 0.108, "500 K": 0.109, "600 K": 0.109}}, "dielectric_response": {"method": "Perturbation theory in r²SCAN+rVV10 by our DFT code, on one shifted k-point, with the ions' part from the harmonic modes at Γ. One soft mode can dominate that part in a cell.", "known_error": "These weren't checked against measurements, and defect levels in a quenched cell's gap can inflate them. In 99 chalcogenide cells the electronic constant was a median 6% above that of a method in VASP, and the static one 9%. In this cell, the program warned that the k-points may be too few for this response.", "electronic_dielectric_constant": 8.58, "static_dielectric_constant": 10.9, "mean_born_charges_e": {"Si": 1.51, "Te": -0.78}}, "run_times": ["r²SCAN+rVV10 relaxation, perturbation theory with a field and Allen–Feldman sums in our DFT code (100 atoms): 2,150 s on 16 vCPUs (AMD EPYC)."]}